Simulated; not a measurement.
{"formula": "C8H4BrN2OTl", "space_group": "P2_1/c", "property": "effective masses", "method": {"name": "r²SCAN+rVV10 without spin–orbit coupling or phonons, as the bare bands' conductivity masses, averaged over each edge's carriers at 300 K", "program": "The DFT code and BoltzTraP2 26.3.1"}, "notes": ["A carrier's mass is the harmonic mean over directions.", "The distance to the next band is the least at one k-point, among the states within 0.1 eV of the edge.", "A density-of-states mass gives the effective density of states at 300 K, and can lie under the conductivity mass where a band isn't parabolic.", "Spin–orbit coupling on its heavy atoms can change the masses markedly.", "Values are capped at 50 mₑ. A heavier mass is only rough, and the interpolation's noise can make it far too light.", "Coordinates of k are in the reciprocal axes of the conventional cell.", "The remaining notes are on the crystal's structure and ground state.", "The gap in r²SCAN+rVV10 is typically 20 to 30% too narrow, by our tests."], "caution": "Some of these results are doubtful; see the notes after them.", "values": {"electron_mass_mₑ": 4.9, "electron_masses_by_direction_mₑ": {"along b": 1.8, "at 2° from a": 18, "at 2° from the normal to the ab plane": "over 50"}, "electron_density_of_states_mass_mₑ": 6.4, "effective_density_of_conduction_states_at_300_K_per_cm3": 4e+20, "conduction_bottom_at": "zone-boundary point k = (0, 0, 0.5)", "distance_to_the_next_conduction_band_eV": 0.0, "hole_mass_mₑ": 30, "hole_masses_by_direction_mₑ": {"along b": 14, "at 14° from a": "over 50", "at 14° from the normal to the ab plane": "over 50"}, "hole_density_of_states_mass_mₑ": 13, "effective_density_of_valence_states_at_300_K_per_cm3": 1.2e+21, "valence_top_at": "near k = (0, 0.25, 0)", "distance_to_the_next_valence_band_eV": 0.0}, "structure": {"cell": {"a": 13.035, "b": 3.978, "c": 20.988, "beta": 126.64}, "sites": [["Tl", "4e", 0.1558, 0.2038, 0.1061], ["C", "4e", 0.149, 0.0195, 0.8176], ["C", "4e", 0.1638, 0.1951, 0.4286], ["C", "4e", 0.2052, 0.5941, 0.2826], ["C", "4e", 0.2208, 0.1942, 0.8898], ["C", "4e", 0.2326, 0.5231, 0.9957], ["C", "4e", 0.3345, 0.967, 0.8203], ["C", "4e", 0.3504, 0.2529, 0.9259], ["C", "4e", 0.4079, 0.1402, 0.8916], ["O", "4e", 0.0133, 0.2167, 0.4488], ["N", "4e", 0.0532, 0.1878, 0.9067], ["N", "4e", 0.2823, 0.7003, 0.0504], ["H", "4e", 0.0488, 0.531, 0.2895], ["H", "4e", 0.1484, 0.7334, 0.2273], ["H", "4e", 0.4074, 0.1154, 0.4823], ["H", "4e", 0.5083, 0.1846, 0.9196], ["Br", "4e", 0.4147, 0.6962, 0.2749]], "relaxed_in": "r²SCAN+rVV10", "starting_structure": "a measured one from the Crystallography Open Database"}, "ground_state": {"method": "r²SCAN+rVV10", "program": "dft", "energy_above_hull_meV_per_atom": 451, "magnetic_order": "none"}, "notes_on_the_results": {"notes": ["Electrons, whose edge lies at the zone-boundary point k = (0, 0, 0.5): 1.81 mₑ along b, 17.8 at 2° from a and 230 at 2° from the normal to the ab plane, with a harmonic mean of 4.90. Their density-of-states mass, with all bands and valleys, is 6.38 mₑ. Two bands meet at the edge, to within 5 meV.", "Holes, whose edge lies at a point near k = (0, 0.25, 0): 14.3 mₑ along b, 51 at 14° from a and 85 at 14° from the normal to the ab plane, with a harmonic mean of 29.7. Their density-of-states mass, with all bands and valleys, is 13.3 mₑ. At the edge's own wavevector, the next band lies 0.03 eV lower. Among the states within 0.1 eV of the edge, that vertical distance falls to zero.", "A check of the slopes at some points suggests that the interpolation makes the holes about 10% too heavy."], "on_the_method": {"known_error": "We have no test on bands as narrow as its electrons' and holes', whose masses depend strongly on the functional, and whose real carriers often hop as small polarons."}}, "run_times": {"this_property": ["r²SCAN+rVV10 single point with band energies, 5 runs (68 atoms, 12 k-points): from 8 s (bands at 2 k-points) to 2.7 min (bands at 320 k-points) on 16 vCPUs (AMD EPYC), summing to 6.1 min.", "BoltzTraP2, band interpolation and Boltzmann transport (68 atoms, 12 bands, 91 irreducible k-points): 3 s on 4 vCPUs (AMD EPYC).", "Together these used 98 vCPU-minutes."]}}